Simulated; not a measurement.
{"formula": "Y6SeO12", "space_group": "R-3", "property": "spin–orbit splittings at the band edges", "method": {"name": "r²SCAN with spin–orbit coupling", "program": "dft", "known_error": "In our tests on 11 semiconductors with no atom heavier than tellurium, r²SCAN's split-off energies were typically 5% under the measured ones (in Carrier and Wei, arXiv:cond-mat/0403409), while its gaps are usually too narrow, and its spin splittings have had only one test against measurement (Sakano et al., arXiv:1205.3005)."}, "notes": ["The bands, and so the gap, were made self-consistent with spin–orbit coupling, with no atom moved.", "The crystal has an inversion, which with time reversal keeps every level twofold, so no band's spins are split.", "Coordinates of k are in the reciprocal axes of the conventional cell.", "The remaining notes are on the crystal's structure and ground state.", "The gap in r²SCAN is typically 20 to 30% too narrow, by our tests."], "structure": {"cell": {"a": 9.664, "c": 9.29}, "sites": [["Y", "18f", 0.045, 0.2554, 0.6456], ["Se", "3a", 0, 0, 0], ["O", "18f", 0.0337, 0.2266, 0.4033], ["O", "18f", 0.0436, 0.1772, 0.8925]], "relaxed_in": "r²SCAN", "starting_structure": "a guess, made by putting other elements into another crystal's structure, and relaxing or resizing it with learned potentials"}, "values": {"r²SCAN_gap_without_the_coupling_eV": 2.76, "r²SCAN_gap_with_the_coupling_eV": 2.76, "valence_top_at": "near k = (0.44, −0.4, 0.27)", "conduction_bottom_at": "Γ", "valence_spin_splitting_meV": 0, "valence_spin_splitting_coefficient_α_eV_Å": 0, "conduction_spin_splitting_meV": 0, "conduction_spin_splitting_coefficient_α_eV_Å": 0}, "ground_state": {"method": "r²SCAN", "program": "dft", "energy_above_hull_meV_per_atom": 8, "magnetic_order": "none"}, "notes_on_the_results": {"notes": ["Without the coupling, neither edge is a threefold level that lies clear of the other bands, so no split-off energy is given."]}, "run_times": {"this_property": ["r²SCAN+SOC single point with band energies (19 atoms, 54 k-points, with a search for the band edges over many further k-points): 14 s on 16 vCPUs (AMD EPYC)."]}}